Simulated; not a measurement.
{"formula": "K2Pd(SO4)2", "space_group": "P-1", "property": "spin–orbit splittings at the band edges", "method": {"name": "r²SCAN with spin–orbit coupling", "program": "dft", "known_error": "In our tests on 11 semiconductors with no atom heavier than tellurium, r²SCAN's split-off energies were typically 5% under the measured ones (in Carrier and Wei, arXiv:cond-mat/0403409), while its gaps are usually too narrow, and its spin splittings have had only one test against measurement (Sakano et al., arXiv:1205.3005)."}, "notes": ["The bands, and so the gap, were made self-consistent with spin–orbit coupling, with no atom moved.", "The crystal has an inversion, which with time reversal keeps every level twofold, so no band's spins are split.", "Coordinates of k are in the reciprocal axes of the conventional cell.", "The remaining notes are on the crystal's structure and ground state.", "In our tests on compounds of Rh, Ir, Pd, Pt or Au with oxygen or a halogen, the gap in r²SCAN was typically 30 to 50% narrower than HSE06's, which may itself be too wide."], "values": {"r²SCAN_gap_without_the_coupling_eV": 2.08, "r²SCAN_gap_with_the_coupling_eV": 2.05, "valence_top_at": "zone-boundary point k = (0.5, 0, 0.5)", "conduction_bottom_at": "near k = (0.51, 0.46, 0.4)", "valence_spin_splitting_meV": 0, "valence_spin_splitting_coefficient_α_eV_Å": 0, "conduction_spin_splitting_meV": 0, "conduction_spin_splitting_coefficient_α_eV_Å": 0}, "structure": {"cell": {"a": 4.935, "b": 6.888, "c": 7.079, "alpha": 75.77, "beta": 83.42, "gamma": 68.19}, "sites": [["K", "2i", 0.3459, 0.3226, 0.2968], ["Pd", "1a", 0, 0, 0], ["S", "2i", 0.3942, 0.2599, 0.7961], ["O", "2i", 0.2124, 0.2058, 0.9745], ["O", "2i", 0.2461, 0.4787, 0.6887], ["O", "2i", 0.336, 0.7371, 0.122], ["O", "2i", 0.4669, 0.1025, 0.677]], "relaxed_in": "r²SCAN", "starting_structure": "a guess, made by putting other elements into another crystal's structure, and relaxing or resizing it with learned potentials"}, "ground_state": {"method": "r²SCAN", "program": "dft", "energy_above_hull_meV_per_atom": 0, "magnetic_order": "none"}, "notes_on_the_results": {"notes": ["Without the coupling, neither edge is a threefold level that lies clear of the other bands, so no split-off energy is given."]}, "run_times": {"this_property": ["r²SCAN+SOC single point with band energies (13 atoms, 48 k-points, with a search for the band edges over many further k-points): 12 s on 16 vCPUs (AMD EPYC)."]}}